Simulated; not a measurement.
{"conductor": "RuAl (CsCl type)", "boundary": "Σ3 (112)[1-10] symmetric tilt boundary", "disorientation_deg": 60.0, "guest": "Si in place of Ru", "series": ["The resistance that guests add to the Σ3 (112)[1-10] symmetric tilt boundary of RuAl (CsCl type)", "The resistance that Si adds to conductors' grain boundaries"], "method": "Landauer transmission at zero bias between two semi-infinite perfect crystals, from plane-wave PAW DFT in our DFT code, in r²SCAN, PBEsol and LAK (the meta-GGA of Lebeda, Aschebrock and Kümmel), all on one structure. The junction's potential comes from a slab of 78 atoms, with about 15 Å or more of each crystal, k-points that span 38 Å or more, a Gaussian smearing of 0.1 eV and no search for lower electronic states. Each crystal's potential comes from a bulk run of its own. The plane waves fade out smoothly around 450 eV in r²SCAN, 360 eV in PBEsol and 570 eV in LAK. The conductance per area, G, is averaged over the electrons' energies at 300 K, with the atoms at rest, and is summed over 874 inequivalent k-points in r²SCAN, which the program refined. With G₁ and G₂ the perfect crystals' ballistic conductances, the specific resistance is 1/G − (1/G₁ + 1/G₂)/2, a formula that takes the arriving electrons' directions to be randomised. 1 fΩ m² is 10⁻¹⁵ Ω m². Those sizes and methods are of the cell with 4.59 guests per nm². The clean boundary has the same cutoffs, in its own repeat.", "structure_found_by": "The clean boundary is flat, ordered and at 0 K. 1,492 trials on interatomic potentials, ranked by the learned potential PET-MAD, proposed its forms, at the crystal's own composition. r²SCAN relaxed the best in a periodic bicrystal, whose boundaries are about 14 Å apart, and this is the lowest that ended soundly, or the simplest that ties with it. It was then set between two perfect crystals at r²SCAN's lattice, which were held at the offset of that bicrystal's grains, and r²SCAN relaxed the 18 Å between them again, in a slab with about 7 Å or more of each. At 1.15 guests per nm², a learned potential proposed the guest's sites, r²SCAN relaxed 3 of them, and the lowest sound one was taken. Each denser cell starts from that site in a smaller repeat, with no new search, so it needn't be the lowest form at its coverage, and whether it would form wasn't calculated. Every cell was relaxed as a bicrystal with guests at one of its two boundaries, whose grains could part and slide, and then between perfect crystals as the clean one was. The guests are an ordered array, and not a random one. The dilute guest had no moment over 0.1 μB, so no cell has spin.", "tests": "On 15 ordered grain boundaries in 11 conductors, 25 Å of each crystal in the slab changed the resistance by at most 0.5%. Relaxing a region about 10 Å thicker around each of those boundaries changed its resistance by at most 2%. As a second code, SIESTA with TBtrans repeated 200 of our smaller ordered boundaries in PBEsol, on the same structures and by the same formula. Of those, 95 had a guest, and 183 were drawn at random. It gave no result on 2 more. Our DFT code's whole resistance differed from SIESTA's by a median 1.3%, and by at most 20%. In seven null tests, in which the guest was the host's own atom in a shaken supercell, the resistance came within 1.5% of the clean boundary's, and our margin for a real change is twice that. Without the refined run, what the guests add in the main method moved by a median 0.2% of the clean boundary's resistance, and by at most 3%, in 51 cells of 19 cases. A null test at copper's coherent twin was then 3.6% off, so without that run the margin is 7% at a boundary that reflects under a tenth.", "lab_check": "We found no usable measurement of what a known amount of an impurity adds to a boundary's resistance. On elemental metals' clean boundaries this method missed its lab check, as in earlier studies, since real polycrystals resisted up to several times as much.", "the_dilute_site": {"about": "In r²SCAN, PBEsol and RPBE, on r²SCAN's structures, scaled to each method's lattice, at a fixed length and at 0 K. A negative energy favours the boundary over the guest's lowest such site in the bulk. That form was also relaxed in a larger cell, of 432 sites, and these energies count from there. In 20 tests, twice the area moved such an energy by about 0.04 eV on average (3 to 6% of the mean size), and by 0.2 eV at most. The lab check above isn't of these energies.", "sort": "in place of Ru", "distance_from_the_boundary's_plane_A": 1.25}, "by_coverage": [{"guests_per_nm2": 1.15, "guests'_spacing_along_their_rows_and_between_those_A": [9.9, 8.8], "doubts": ["Some of these results are doubtful; see the notes after them."], "results": {"r²SCAN": {"specific_resistance_fOhm_m2": 0.886, "conductance_per_fOhm_m2": 0.6171, "perfect_crystal's_ballistic_conductance_per_fOhm_m2": 1.36, "percent_of_channels_reflected": 54.7, "program's_estimate_of_the_k_sum's_error_in_the_conductance_percent": 0.9}, "PBEsol": {"specific_resistance_fOhm_m2": 0.853, "conductance_per_fOhm_m2": 0.6305, "perfect_crystal's_ballistic_conductance_per_fOhm_m2": 1.36, "percent_of_channels_reflected": 53.8, "program's_estimate_of_the_k_sum's_error_in_the_conductance_percent": 0.8}, "LAK": {"specific_resistance_fOhm_m2": 0.925, "conductance_per_fOhm_m2": 0.6032, "perfect_crystal's_ballistic_conductance_per_fOhm_m2": 1.36, "percent_of_channels_reflected": 55.8, "program's_estimate_of_the_k_sum's_error_in_the_conductance_percent": 0.7}}, "clean_boundary's_specific_resistance_fOhm_m2": {"r²SCAN": 0.655, "PBEsol": 0.622, "LAK": 0.697}, "added_resistance_fOhm_m2": {"r²SCAN": 0.231, "PBEsol": 0.231, "LAK": 0.228}, "added_as_percent_of_the_clean": {"r²SCAN": 35, "PBEsol": 37, "LAK": 33}, "agreement": "All 3 methods with a value have it raise the resistance, by 33% to 37%.", "in_r²SCAN": {"guest's_neighbours_within_1.25_times_its_shortest_bonds_A": {"Ru": [2.42, 2.73, 2.73, 2.83, 2.97, 2.97], "Al": [2.61, 2.73, 2.73, 2.75, 2.78, 2.79, 2.79]}, "widening_over_the_clean_boundary_A": -0.01, "grains'_slide_from_the_start_A": 0.12, "largest_change_in_a_distance_under_3.5_A_from_the_start_A": 0.11, "guest's_Bader_charge_e": -0.53}, "notes_on_the_results": {"doubts": ["In r²SCAN and PBEsol and LAK this cell or the clean one lacks the second, refined self-consistent run, so their difference is less sure."]}}, {"guests_per_nm2": 2.29, "guests'_spacing_along_their_rows_and_between_those_A": [6.7, 6.5], "doubts": ["Some of these results are doubtful; see the notes after them."], "results": {"r²SCAN": {"specific_resistance_fOhm_m2": 1.21, "conductance_per_fOhm_m2": 0.5164, "perfect_crystal's_ballistic_conductance_per_fOhm_m2": 1.37, "percent_of_channels_reflected": 62.2, "program's_estimate_of_the_k_sum's_error_in_the_conductance_percent": 0.7}, "PBEsol": {"specific_resistance_fOhm_m2": 1.17, "conductance_per_fOhm_m2": 0.5255, "perfect_crystal's_ballistic_conductance_per_fOhm_m2": 1.37, "percent_of_channels_reflected": 61.6, "program's_estimate_of_the_k_sum's_error_in_the_conductance_percent": 0.8}, "LAK": {"specific_resistance_fOhm_m2": 1.25, "conductance_per_fOhm_m2": 0.5054, "perfect_crystal's_ballistic_conductance_per_fOhm_m2": 1.37, "percent_of_channels_reflected": 63.0, "program's_estimate_of_the_k_sum's_error_in_the_conductance_percent": 0.6}}, "clean_boundary's_specific_resistance_fOhm_m2": {"r²SCAN": 0.655, "PBEsol": 0.622, "LAK": 0.697}, "added_resistance_fOhm_m2": {"r²SCAN": 0.55, "PBEsol": 0.549, "LAK": 0.549}, "added_as_percent_of_the_clean": {"r²SCAN": 84, "PBEsol": 88, "LAK": 79}, "agreement": "All 3 methods with a value have it raise the resistance, by 79% to 88%.", "in_r²SCAN": {"guest's_neighbours_within_1.25_times_its_shortest_bonds_A": {"Ru": [2.4, 2.66, 2.66, 2.89, 3.0, 3.0], "Al": [2.6, 2.73, 2.73, 2.77, 2.79, 2.81, 2.81]}, "widening_over_the_clean_boundary_A": -0.02, "grains'_slide_from_the_start_A": 0.33, "largest_change_in_a_distance_under_3.5_A_from_the_start_A": 0.28, "guest's_Bader_charge_e": -0.48}, "notes_on_the_results": {"doubts": ["In r²SCAN and PBEsol and LAK this cell or the clean one lacks the second, refined self-consistent run, so their difference is less sure."]}}, {"guests_per_nm2": 4.59, "guests'_spacing_along_their_rows_and_between_those_A": [4.2, 5.2], "doubts": ["Some of these results are doubtful; see the notes after them."], "results": {"r²SCAN": {"specific_resistance_fOhm_m2": 1.97, "conductance_per_fOhm_m2": 0.3707, "perfect_crystal's_ballistic_conductance_per_fOhm_m2": 1.37, "percent_of_channels_reflected": 72.9, "program's_estimate_of_the_k_sum's_error_in_the_conductance_percent": 0.8}, "PBEsol": {"specific_resistance_fOhm_m2": 1.96, "conductance_per_fOhm_m2": 0.3711, "perfect_crystal's_ballistic_conductance_per_fOhm_m2": 1.37, "percent_of_channels_reflected": 72.9, "program's_estimate_of_the_k_sum's_error_in_the_conductance_percent": 0.8}, "LAK": {"specific_resistance_fOhm_m2": 1.97, "conductance_per_fOhm_m2": 0.3698, "perfect_crystal's_ballistic_conductance_per_fOhm_m2": 1.36, "percent_of_channels_reflected": 72.9, "program's_estimate_of_the_k_sum's_error_in_the_conductance_percent": 0.7}}, "clean_boundary's_specific_resistance_fOhm_m2": {"r²SCAN": 0.655, "PBEsol": 0.622, "LAK": 0.697}, "added_resistance_fOhm_m2": {"r²SCAN": 1.31, "PBEsol": 1.34, "LAK": 1.27}, "added_as_percent_of_the_clean": {"r²SCAN": 200, "PBEsol": 216, "LAK": 183}, "agreement": "All 3 methods with a value have it raise the resistance, by 183% to 216%.", "in_r²SCAN": {"guest's_neighbours_within_1.25_times_its_shortest_bonds_A": {"Ru": [2.38, 2.51, 2.51, 2.75, 2.75], "Al": [2.57, 2.62, 2.75, 2.93, 2.93, 2.94, 2.94]}, "widening_over_the_clean_boundary_A": 0.04, "grains'_slide_from_the_start_A": 1.16, "largest_change_in_a_distance_under_3.5_A_from_the_start_A": 0.74, "guest's_Bader_charge_e": -0.21}, "notes_on_the_results": {"doubts": ["From its start at the searched site the grains slid by 1.2 Å, and neighbours' distances changed by up to 0.7 Å. So the boundary has changed its form, and the added resistance includes that.", "In r²SCAN and PBEsol and LAK this cell or the clean one lacks the second, refined self-consistent run, so their difference is less sure."]}}], "the_boundary": {"about": "In r²SCAN, for the clean boundary in the periodic bicrystal. A bond joins unlike atoms within 3.23 Å. An atom is disturbed if its neighbours lie, as a root mean square, over a tenth of the shortest bond from their places in either grain.", "lattice_constants_A": [2.983, 2.983, 2.983], "energy_J_m2": 0.633, "excess_volume_A3_per_A2": 0.14, "repeat's_area_A2": 21.8, "the_boundary's_plane_is": "a mirror", "disturbed_atoms_per_nm2": 27.5, "net_bonds_missing_per_nm2": 9.2, "shortest_distances_A": {"bicrystal": {"Al–Al": 2.72, "Al–Ru": 2.53, "Ru–Ru": 2.51}, "bulk": {"Al–Al": 2.98, "Al–Ru": 2.58, "Ru–Ru": 2.98}}}, "structure_at_4.59_guests_per_nm2": {"guest's_place_among_the_atoms_between_counted_from_0": 13, "repeat_in_the_plane_A": [[4.2186, 0.0, 0.0], [0.0, 5.1668, 0.0]], "lower_crystal": {"fills_the_heights_below_A": 4.321, "vectors_A": [[4.2186, 0.0, 0.0], [0.0, 5.1668, 0.0], [-2.1093, 1.7223, 1.2178]], "atoms_A": [["Ru", 3.165, 1.773, 6.148], ["Al", 3.165, 2.634, 8.583]]}, "atoms_between_A": [["Al", 1.055, 2.626, 4.931], ["Ru", 1.055, 0.045, 4.927], ["Al", 3.165, 4.351, 6.152], ["Ru", 3.165, 1.765, 6.147], ["Ru", 1.055, 3.492, 7.36], ["Al", 1.055, 0.904, 7.365], ["Al", 3.165, 2.652, 8.579], ["Ru", 3.165, 0.048, 8.618], ["Al", 1.055, 4.371, 9.761], ["Ru", 1.055, 1.827, 9.818], ["Al", 3.165, 0.944, 10.875], ["Ru", 3.165, 3.54, 11.279], ["Al", 1.055, 2.277, 12.245], ["Si", 1.055, 4.837, 12.473], ["Ru", 3.164, 0.693, 13.365], ["Al", 3.165, 3.274, 13.771], ["Ru", 1.055, 4.152, 14.753], ["Al", 1.055, 1.535, 14.929], ["Ru", 3.164, 2.372, 16.023], ["Al", 3.164, 4.966, 16.072], ["Ru", 1.055, 0.627, 17.278], ["Al", 1.055, 3.215, 17.286], ["Al", 3.164, 1.484, 18.486], ["Ru", 3.164, 4.064, 18.498], ["Al", 1.055, 4.922, 19.71], ["Ru", 1.055, 2.338, 19.72], ["Al", 3.164, 3.209, 20.929], ["Ru", 3.164, 0.624, 20.932], ["Al", 1.055, 1.483, 22.151], ["Ru", 1.055, 4.067, 22.149]], "upper_crystal": {"fills_the_heights_above_A": 22.759, "vectors_A": [[-4.2186, 0.0, 0.0], [0.0, -5.1668, 0.0], [2.1093, -1.7223, 1.2178]], "atoms_A": [["Ru", 3.164, 4.067, 18.496], ["Al", 3.164, 3.205, 20.932]]}}, "run_times": ["r²SCAN relaxation between two leads, in our DFT code (54 atoms): 11 s on one H200.", "r²SCAN relaxation of a bicrystal and its third vector, in our DFT code, 2 runs (88 to 176 atoms): 40 to 124 s each on 32 vCPUs (AMD EPYC).", "r²SCAN relaxation of a bicrystal and its third vector, in our DFT code, 2 runs (88 to 176 atoms): 8 to 10 s each on one H200.", "r²SCAN relaxation between two leads, in our DFT code, 3 runs (54 to 216 atoms): 70 to 315 s each on 32 vCPUs (AMD EPYC, Intel Xeon).", "r²SCAN transmission in our DFT code (312 atoms): 268 s on one H100.", "PBEsol transmission in our DFT code (312 atoms): 246 s on one H100.", "LAK transmission in our DFT code (312 atoms): 317 s on one H100.", "r²SCAN transmission in our DFT code, 3 runs (78 to 156 atoms): 172 to 1,251 s each on 32 vCPUs (AMD EPYC, Intel Xeon).", "PBEsol transmission in our DFT code, 3 runs (78 to 156 atoms): 388 to 1,868 s each on 32 vCPUs (Intel Xeon).", "LAK transmission in our DFT code, 3 runs (78 to 156 atoms): 343 to 1,310 s each on 32 vCPUs (AMD EPYC, Intel Xeon).", "r²SCAN relaxation of a bicrystal and its third vector, in our DFT code, 2 runs (44 atoms): 29 to 53 s each on 16 vCPUs (AMD EPYC)."]}